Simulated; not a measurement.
{"formula": "Ag6Zn2In", "space_group": "C2/c", "property": "plasma frequency and Fermi velocity", "method": {"name": "r²SCAN", "program": "The DFT code and BoltzTraP2 26.3.1", "known_error": "In our tests on 28 metals, its plasma frequencies missed the measured ones by 13% in the median and were mostly too high, most of all in the magnets Fe and FeSn, at 1.7 and 2.6 times the measured."}, "notes": ["BoltzTraP2 interpolated the bands from 3872 irreducible k-points. The sums over the Fermi surface are at 300 K, without spin–orbit coupling. The plasma frequency is Drude's, unscreened. All electrons are taken to have one mean free path λ, which isn't calculated. Correlations that make electrons heavier are left out."], "structure": {"cell": {"a": 13.249, "b": 9.623, "c": 4.9, "beta": 97.6}, "sites": [["Ag", "8f", 0.0579, 0.118, 0.0267], ["Ag", "8f", 0.1203, 0.366, 0.3031], ["Ag", "8f", 0.2291, 0.3748, 0.8451], ["Zn", "8f", 0.165, 0.1235, 0.5914], ["In", "4e", 0, 0.6247, 0.25]], "relaxed_in": "r²SCAN", "starting_structure": "a calculated one from the Alexandria database"}, "values": {"plasma_frequency_eV": 7.1, "rms_fermi_velocity_1e5_m_per_s": 11.8, "resistivity_times_mean_free_path_1e-16_ohm_m2": 12.0, "lowest_plasma_frequency_eV": 6.86, "highest_plasma_frequency_eV": 7.54, "resistivity_times_mean_free_path_along_best_axis_1e-16_ohm_m2": 10.7, "resistivity_times_mean_free_path_along_worst_axis_1e-16_ohm_m2": 12.8}, "ground_state": {"method": "r²SCAN", "program": "dft", "energy_above_hull_meV_per_atom": 47, "magnetic_order": "none"}, "notes_on_the_results": {"notes": ["The plasma frequency is 7.54 eV at 13° from the normal to the ab plane, 6.88 along b and 6.86 at 13° from a, with a root mean square of 7.10. On their own k-mesh, these sums have 0.24 states per eV and atom at the Fermi level.", "The resistivity times λ is 10.7 × 10⁻¹⁶ Ω m² at 4° from the normal to the ab plane and 12.8 across that direction, with a harmonic mean of 12.0."]}, "run_times": {"this_property": ["r²SCAN single point with band energies, 17 runs (18 atoms, 147 k-points): from 30 s (bands at 78 k-points) to 3.4 min (bands at 320 k-points) on 16 vCPUs (Intel Xeon), summing to 29 min.", "BoltzTraP2, band interpolation and Boltzmann transport, 4 runs (18 atoms, 8 bands): from 8 s (78 irreducible k-points) to 20 s (1,433 irreducible k-points) on 4 vCPUs (AMD EPYC), summing to 49 s.", "BoltzTraP2, band interpolation and Boltzmann transport (18 atoms, 8 bands, 3,872 irreducible k-points): 37 s on 32 vCPUs (AMD EPYC).", "Together these used 8.0 vCPU-hours."]}}